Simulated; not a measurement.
{"formula": "CrPO4", "space_group": "Pnma", "property": "refractive index and optical absorption", "method": {"name": "r²SCAN+U by independent particles, moved to HSE06's gap, without excitons, local fields, phonons or spin–orbit coupling", "program": "dft", "known_error": "We have no test on magnets, and in our tests on 54 other crystals with direct gaps over 1.2 eV, it missed the refractive index measured below the gap by 3% on average."}, "notes": ["In a magnet one shift for all transitions is crude, and those within an ion's own shell, which colour many such crystals, are missing.", "The onsets share the error of HSE06's gap. In our tests on 44 magnetic insulators of 3d metals, HSE06 missed the measured gap, mostly an edge of absorption, by 0.7 eV on average, and was usually too wide.", "Coordinates of k are in the reciprocal axes of the conventional cell.", "The remaining notes are on the crystal's structure and ground state.", "In our tests on oxides, the gap in r²SCAN with a U missed measured ones by 0.5 eV on average, and was about as often too wide as too narrow.", "r²SCAN+U can choose the wrong magnetic order, or give one to a crystal that really has none."], "values": {"refractive_index_at_long_wavelengths": 1.85, "electronic_permittivity": 3.42, "refractive_index_at_589_nm": 1.88, "refractive_index_at_589_nm_by_polarisation": {"along a": 1.87, "along b": 1.92, "along c": 1.86}, "birefringence_at_long_wavelengths": 0.051, "birefringence_at_589_nm": 0.058, "abbe_number": 37, "onset_of_direct_absorption_at_1_per_μm_eV": 4.46, "onset_above_band_gap_eV": 0.07, "onset_of_direct_absorption_at_10_per_μm_eV": 4.6, "direct_absorption_at_589_nm_per_μm": 0, "efficiency_of_an_ideal_solar_cell_0.5_μm_thick_by_direct_absorption_percent": 0.0}, "structure": {"cell": {"a": 8.623, "b": 6.275, "c": 4.674}, "sites": [["Cr", "4a", 0, 0, 0], ["P", "4c", 0.1767, 0.25, 0.4776], ["O", "4c", 0.1183, 0.25, 0.7962], ["O", "4c", 0.3587, 0.25, 0.4419], ["O", "8d", 0.1228, 0.0468, 0.3364]], "relaxed_in": "r²SCAN+U (U = 1 eV on Cr)", "starting_structure": "a calculated one from the Alexandria database"}, "ground_state": {"method": "r²SCAN+U", "program": "dft", "energy_above_hull_meV_per_atom": 13, "magnetic_order": "antiferromagnetic"}, "notes_on_the_results": {"notes": ["Every transition is moved up by 1.57 eV, which makes the least direct gap 4.46 eV, as in HSE06. The band gap in HSE06 is 4.40 eV, and without phonons nothing is absorbed between the two.", "The transition across r²SCAN+U's least direct gap, at a point near k = (0, 0.13, 0.43), is weak: its Kane energy 2|p|²/m is 0.05 eV, as a mean over polarisations (0.00 along a, 0.15 along b and 0.00 along c). No transition at that point up to 3.0 eV higher has a mean Kane energy of 1 eV.", "The polarisations' onsets lie close together: their spread, from where one reaches 1 per μm to where all do, is 0.03 eV.", "Up to 11 eV, the mean ε₂, smoothed by 0.1 eV, has peaks of 0.71 at 4.7 eV, 1.7 at 5.9 eV and 4.1 at 7.2 eV.", "The remaining notes are on the crystal's structure and ground state.", "The crystal lies 13 meV per atom above another structure of this formula, a measured one (COD 1544344) in space group Imma."]}, "run_times": {"this_property": ["HSE06 single point with band energies (24 atoms, 32 k-points, bands at 4 k-points, spin-polarised): 47 s on 16 vCPUs (AMD EPYC).", "r²SCAN+U single point with independent-particle optics (24 atoms, 144 k-points, 72-point k-mesh for the optics, 167 bands, k·p interpolation between the k-points, spin-polarised): 59 s on 16 vCPUs (AMD EPYC).", "r²SCAN+U single point with independent-particle optics (24 atoms, 144 k-points, 1 k-point for the optics, 55 empty bands, spin-polarised): 44 s on 16 vCPUs (AMD EPYC).", "Together these used 40 vCPU-minutes."]}}